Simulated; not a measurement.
{"formula": "Au7InGe2", "space_group": "I4/mmm", "property": "Mössbauer parameters", "of": {"nucleus": "197Au"}, "method": {"name": "r²SCAN", "program": "dft", "known_error": "Those of linear gold(I) were 11 to 38% too small, and those of square-planar gold(III) up to 1.9 mm/s off, most of all where the measured one is near zero."}, "notes": ["Spin–orbit coupling is left out, which can move the gradients at and beside Au and In. In our tests it moved some heavy elements' by next to nothing, and Bi's in Bi₂Se₃ by over half."], "caution": "Some of these results are doubtful; see the notes after them.", "structure": {"cell": {"a": 4.332, "c": 20.247}, "sites": [["Au", "2a", 0, 0, 0], ["Au", "4d", 0, 0.5, 0.25], ["Au", "8g", 0, 0.5, 0.0975], ["In", "2b", 0, 0, 0.5], ["Ge", "4e", 0, 0, 0.1744]], "relaxed_in": "r²SCAN", "starting_structure": "a calculated one from the Alexandria database"}, "values": {"sites": {"Au1": {"isomer_shift_mm_per_s": null, "quadrupole_splitting_mm_per_s": -0.18, "Vzz_1e21_V_per_m2": -1.72, "asymmetry": 0, "Vzz_axis": "along c"}, "Au2": {"isomer_shift_mm_per_s": null, "quadrupole_splitting_mm_per_s": 0.04, "Vzz_1e21_V_per_m2": 0.41, "asymmetry": 0, "Vzz_axis": "along c"}, "Au3": {"isomer_shift_mm_per_s": null, "quadrupole_splitting_mm_per_s": -0.62, "Vzz_1e21_V_per_m2": -5.72, "asymmetry": 0.35, "Vzz_axis": "at right angles to c"}}}, "ground_state": {"method": "r²SCAN", "program": "dft", "energy_above_hull_meV_per_atom": 86, "magnetic_order": "none"}, "notes_on_the_results": {"notes": ["The parameters are for atoms at rest. Velocities are for the γ ray of 77.3 keV. The splitting has the sign of eQVzz, for the ground level's tabulated quadrupole moment Q of +547 mb (Stone, IAEA, INDC(NDS)-0833, 2021). A site's number counts its element's sites in the structure's order.", "At Au1 the isomer shift comes out as −0.08 mm/s.", "At Au2 the isomer shift comes out as +1.54 mm/s.", "At Au2, a coarser mesh of k-points changes the quadrupole splitting by 0.01 mm/s.", "At Au3 the isomer shift comes out as +0.99 mm/s.", "By Löwdin's projections in the DFT code, Au1's d orbitals hold 9.72 electrons, and dxy + dx²−y² − (dxz + dyz)/2 − dz² is −0.01, with z along the axis of Vzz; Au2's d orbitals hold 9.66 electrons, and dxy + dx²−y² − (dxz + dyz)/2 − dz² is 0.00, with z along the axis of Vzz; Au3's d orbitals hold 9.69 electrons, and dxy + dx²−y² − (dxz + dyz)/2 − dz² is +0.05, with z along the axis of Vzz. These counts move charge from anions to cations, so they compare only between sites with like neighbours, and to about 0.03 electron. A positive imbalance makes Vzz more positive, but uneven p orbitals, which aren't counted, often outweigh it.", "The isomer shift is against a source in Pt, from the density at the nucleus by a straight line that is fitted to the measured shifts of 12 sites. It misses those by nearly a fifth of their range, so the shift isn't given as a value."]}, "run_times": {"this_property": ["r²SCAN single point with electric field gradients (10 atoms, 2,048 k-points): 2.3 min on 4 vCPUs (Intel Xeon).", "r²SCAN single point with electric field gradients on a coarser k-mesh as a check (10 atoms, 1,125 k-points): 36 s on 4 vCPUs (Intel Xeon).", "r²SCAN single point (10 atoms, 512 k-points): 46 s on 4 vCPUs (Intel Xeon).", "Together these used 15 vCPU-minutes."]}}